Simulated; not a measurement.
{"formula": "Y3ZrIr4", "space_group": "P4/mmm", "property": "plasma frequency and Fermi velocity", "method": {"name": "r²SCAN", "program": "The DFT code and BoltzTraP2 26.3.1", "known_error": "In our tests on 28 metals, its plasma frequencies missed the measured ones by 13% in the median and were mostly too high, most of all in the magnets Fe and FeSn, at 1.7 and 2.6 times the measured."}, "notes": ["BoltzTraP2 interpolated the bands from 5684 irreducible k-points. The sums over the Fermi surface are at 300 K, without spin–orbit coupling. The plasma frequency is Drude's, unscreened. All electrons are taken to have one mean free path λ, which isn't calculated. Correlations that make electrons heavier are left out."], "values": {"plasma_frequency_eV": 4.17, "rms_fermi_velocity_1e5_m_per_s": 5.61, "resistivity_times_mean_free_path_1e-16_ohm_m2": 17.4, "lowest_plasma_frequency_eV": 3.07, "highest_plasma_frequency_eV": 5.77, "resistivity_times_mean_free_path_along_best_axis_1e-16_ohm_m2": 10.1, "resistivity_times_mean_free_path_along_worst_axis_1e-16_ohm_m2": 27.0}, "structure": {"cell": {"a": 3.317, "c": 14.146}, "sites": [["Y", "1a", 0, 0, 0], ["Y", "2g", 0, 0, 0.2526], ["Zr", "1b", 0, 0, 0.5], ["Ir", "2h", 0.5, 0.5, 0.1283], ["Ir", "2h", 0.5, 0.5, 0.3906]], "relaxed_in": "r²SCAN", "starting_structure": "a calculated one from the Alexandria database"}, "ground_state": {"method": "r²SCAN", "program": "dft", "energy_above_hull_meV_per_atom": 24, "magnetic_order": "none"}, "notes_on_the_results": {"notes": ["The plasma frequency is 3.07 eV in the ab plane and 5.77 along c, with a root mean square of 4.17. On their own k-mesh, these sums have 0.41 states per eV and atom at the Fermi level.", "The resistivity times λ is 27.0 × 10⁻¹⁶ Ω m² in the ab plane and 10.1 along c, with a harmonic mean of 17.4."]}, "run_times": {"this_property": ["r²SCAN single point with band energies, 2 runs (8 atoms, 288 k-points): 16 s (bands at 63 k-points) and 20 s (bands at 144 k-points) on 4 vCPUs (AMD EPYC).", "r²SCAN single point with band energies, 21 runs (8 atoms, 288 k-points): from 6 s (bands at 420 k-points) to 24 s (bands at 525 k-points) on 16 vCPUs, summing to 4.7 min.", "BoltzTraP2, band interpolation and Boltzmann transport, 5 runs (8 atoms): from 15 s (9 bands, 63 irreducible k-points) to 38 s (11 bands, 2,100 irreducible k-points) on 4 vCPUs (AMD EPYC), summing to 1.7 min.", "BoltzTraP2, band interpolation and Boltzmann transport (8 atoms, 11 bands, 5,684 irreducible k-points): 3.0 min on 32 vCPUs (AMD EPYC).", "Together these used 3.0 vCPU-hours."]}}